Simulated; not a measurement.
{"formula": "Sr2Au3Zn2", "space_group": "Cmcm", "property": "relaxed structure and formation energy", "method": {"name": "r²SCAN", "program": "dft", "known_error": "On alloys and other crystals with few anions or none in our tests, it missed measured formation enthalpies by 0.05 eV per atom and volumes by 1.5% on average. Its competing phases and elements may have used any of our builds. Put on one zero, their energies agreed within 0.13 meV per atom in nine of ten, but about one magnetic run in fifty ended in another state."}, "notes": ["A learned potential took the relaxation's first steps, and DFT finished it. No distortion of lower symmetry was looked for, except any that an order of spins or orbitals brings, so the crystal may be unstable against one.", "The values with spin–orbit coupling rest on a further run, with no atom moved. All the others leave it out.", "The hull is built from a list of measured and predicted phases of these elements, in the same method. Most of those were relaxed by a learned potential and then loosely by DFT, which in a few left the potential's cell as it was.", "In our tests the cohesive energies of 22 transition metals missed by 0.4 eV per atom on average, and a compound carries its elements' errors in proportion.", "The states at the Fermi level are averaged over about 0.1 eV.", "A label such as Sr1 counts that element's sites, in the structure's order.", "The formation energy is relative to fcc Sr (ferromagnetic in r²SCAN, unlike the real metal; the moments lower that metal by about 8 meV per Sr atom), fcc Au and hcp Zn.", "Our list of phases has no other structure of this formula, so none was compared."], "values": {"formation_energy_eV_per_atom": -0.641, "energy_above_hull_meV_per_atom": 2, "cohesive_energy_eV_per_atom": 3.04, "band_gap_eV": 0.0, "states_at_fermi_level_per_eV_per_atom": 0.39, "unenhanced_sommerfeld_coefficient_mJ_per_K2_per_mol_of_atoms": 0.91, "density_g_per_cm3": 9.19, "volume_Å3_per_atom": 23.16, "magnetic_order": "none", "formation_energy_with_spin_orbit_eV_per_atom": -0.647, "band_gap_with_spin_orbit_eV": 0.0, "states_at_fermi_level_with_spin_orbit_per_eV_per_atom": 0.38, "dimensions_of_bonding": 3, "is_polar": false, "nearest_neighbours_Å": {"Au–Zn": 2.65, "Sr–Au": 3.17}, "neighbours": {"Sr1": "9 Au (4 at 3.20, 1 at 3.26 and 4 at 3.58 Å)", "Sr2": "6 Au (4 at 3.17 and 2 at 3.19 Å) and 6 Zn (2 at 3.27 and 4 at 3.28 Å)", "Au1": "6 Zn (4 at 2.67 and 2 at 2.88 Å) and 3 Sr (2 at 3.19 and 1 at 3.26 Å)", "Au2": "1 Zn at 2.65 Å, 2 Au at 2.76 and 2.90 Å and 6 Sr (2 at 3.17, 2 at 3.20 and 2 at 3.58 Å)", "Zn": "4 Au (1 at 2.65, 2 at 2.67 and 1 at 2.88 Å), 3 Zn (1 at 2.86 and 2 at 3.26 Å) and 3 Sr (1 at 3.27 and 2 at 3.28 Å)"}, "lowest_mixture_of_other_formulas": [{"formula": "Sr3Au4Zn2", "space_group": "C2/m", "share_of_atoms": 0.643, "formation_energy_eV_per_atom": -0.69, "structure_is_from": "OQMD"}, {"formula": "SrAu2Zn2", "space_group": "I4/mmm", "share_of_atoms": 0.357, "formation_energy_eV_per_atom": -0.558, "structure_is_from": "OQMD"}], "energy_above_that_mixture_meV_per_atom": 2}, "structure": {"cell": {"a": 4.346, "b": 19.672, "c": 7.586}, "sites": [["Sr", "4c", 0, 0.0578, 0.25], ["Sr", "4c", 0, 0.8422, 0.25], ["Au", "4c", 0, 0.2238, 0.25], ["Au", "8f", 0, 0.4337, 0.0589], ["Zn", "8f", 0, 0.3071, 0.5614]], "relaxed_in": "r²SCAN", "before_relaxation": {"source": "a calculated one from the Alexandria database", "space_group": "Cmcm", "cell": {"a": 4.427, "b": 19.875, "c": 7.629}, "sites": [["Sr", "4c", 0, 0.0572, 0.25], ["Sr", "4c", 0, 0.8423, 0.25], ["Au", "4c", 0, 0.2239, 0.25], ["Au", "8f", 0, 0.4336, 0.059], ["Zn", "8f", 0, 0.307, 0.5612]]}}, "notes_on_the_results": {"notes": ["The relaxed crystal is itself among the listed phases, one from Alexandria.", "No lower state came from starting with parallel spins."]}, "run_times": {"relaxation_and_ground_state": ["The learned potential PET-MAD, first guess at the structure, which DFT may not use (14 atoms): 10 s on 4 vCPUs (AMD EPYC).", "r²SCAN single point, 2 runs (14 atoms): 16 s (135 k-points, light settings) and 21 s (36 k-points, spin-polarised) on 4 vCPUs (AMD EPYC).", "r²SCAN single point, 3 runs (14 atoms): from 10 s (135 k-points, spin-polarised, light settings) to 16 s (320 k-points) on 16 vCPUs (AMD EPYC), summing to 38 s.", "r²SCAN relaxation, 2 runs (14 atoms): 15 s (120 k-points, 5 steps) and 24 s (320 k-points, 4 steps) on 16 vCPUs (AMD EPYC).", "r²SCAN single point with band energies (14 atoms, 162 k-points, bands at 152 k-points): 18 s on 16 vCPUs (AMD EPYC).", "r²SCAN single point with density of states (14 atoms, 80 k-points, 640-point k-mesh for the density of states): 21 s on 16 vCPUs (AMD EPYC).", "r²SCAN+SOC single point with density of states (14 atoms, 80 k-points, 640-point k-mesh for the density of states): 59 s on 16 vCPUs (AMD EPYC).", "Together these used 50 vCPU-minutes."]}}